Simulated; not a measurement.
{"film": "amorphous In–Zn oxide (In:Zn = 5:1)", "defect": "an added water molecule", "series": "Water molecules in amorphous In–Zn oxide (In:Zn = 5:1), from site to site", "method": "Plane-wave PAW DFT in our DFT code, at the one k-point (¼, ¼, ¼) and at the film's own fixed lattice. r²SCAN found the structures, with the middle of a smooth cutoff at 330 eV in the searches and then at 540 eV. HSE06, DD-PBE0 and HISS are single points at those structures, at 510 eV. DD-PBE0 has 1/ε∞ = 0.244 of exact exchange, by the film's calculated ε∞, and HISS is a double range-separated hybrid. An even number of electrons was relaxed without spin, and then tested for a lower magnetic state in r²SCAN, but not in the hybrids. \"HSE06, relaxed\" is no single point, but has each structure converged again in HSE06. At each charge DFT relaxed starting structures about the site. Where a first round of those gave a form of the wanted sort, with an even number of electrons, a learned potential proposed more. The lowest form of that sort was taken, which needn't be the lowest in the cell. Where hops were searched, it then settled, step by step, into any lower minimum that it reaches with its charge kept, either over less than 0.2 eV or, if that minimum is no hop away, by a way no higher than its lowest hop. The film wasn't annealed about it. Only the neutral molecule was searched, whole or split into two hydroxyls. For those, each H in turn was also tried on every O within 6 Å of the chosen one, so they needn't be neighbours. The first starts lay within about 3.5 Å of the chosen O, and were followed wherever they relaxed to. No dispersion correction was added, which would lower a molecule's energy in the film. Its turning and rattling are treated as harmonic vibrations, which is crude in a wide void. A formation energy counts from the free molecule at rest. The edges are from a 2×2×2 mesh through Γ. Electrons that spread over more than a quarter of the atoms are the band's, and give no value. Atoms' charges and spins, lengths and harmonic wavenumbers are r²SCAN's, the last with all but the defect's own atoms held. A free energy adds the ideal gases, those atoms' modes and an O₂'s spin states, less the chosen O's three modes for each O of the film that those atoms include or replace, and no other change in the film's vibrations or edges. To see whether the glass itself had relaxed, each of r²SCAN's forms was undone and relaxed, which can miss a gain. A form one hop away wasn't, and may include one. It's the end of a hop that was recorded, and others may end lower. In, Ga and Zn count as bonded to O, F or N within 2.65, 2.35 and 2.5 Å, and to Cl within 0.35 more. Two anions are bonded within 2.1 Å, or 2.3 with Cl. A metal's count of O leaves out an added O₂. Its bond to O is broken or made if it passes that length by 0.15 Å on both sides. Coordinates are in Å from the middle of the defect's anions, or from the O that has most of a lone hole, as are a form's distances to the chosen site and to other forms. The film's change leaves out any atom that is added or taken out, with its bonds.", "film's_making": "The film is modelled by 7 cubic, periodic and stoichiometric cells of 174 atoms, with no surface and no hydrogen of their own. A learned potential cooled each from a melt, at 30 K/ps from 1,900 to 700 K, at no pressure. Most compositions were cooled more slowly, but those like this one then tend to crystallise. 1 more of this film's cells was dropped for beginning to crystallise. r²SCAN relaxed the cells to zero pressure, though a cube keeps a shear stress of about 1 GPa, and aged them: it put a vacancy (neutral, and +2) or a proton at each O, or a hydride beside each metal atom, relaxed, undid that and relaxed again, and kept any form that was over 0.04 eV lower with no O–O or metal–metal bond. A wider search can still find lower ones. A sputtered or ALD film isn't made so, and its structure may differ.", "known_errors": "At 30 sites of ten such defects in three compositions, r²SCAN's search was repeated with up to twice the starts and other random shakes. Of their 55 forms, 51 kept their energy within 0.05 eV. The other four differed by 0.3 to 0.5 eV (20 to 35% of r²SCAN's mean gap), two each way, so a search can miss a lower form. In cells four times as large, relaxed again in r²SCAN at the lower cutoff and with no new search, 55 formation energies moved by 0.13 eV, and 39 levels by 0.12 (root mean squares; both about 9% of that gap). Those of charged added O, of two holes and of two trapped electrons moved by up to 0.5. At the same structures, 16 r²SCAN levels differed in VASP by 0.04 eV, and 47 formation energies by 0.08 (root mean squares; 3 and 6% of that gap).", "lab_check": "No energy or level of this defect in an amorphous film was compared with a measurement, so those and their trends with composition are unchecked. In crystals, the enthalpies of making Zn(OH)₂, GaOOH and In(OH)₃ from their metals' oxides and water vapour were compared with measured ones, at 298 K and with r²SCAN's harmonic modes. HSE06's were 20% off (0.14 eV for each H₂O; a root mean square), within our bar of 0.2 eV, DD-PBE0's 19%, HISS's 18% and r²SCAN's 6%. HSE06's changes between metals were off by 97% of the measured changes (0.2 eV), which misses our bar of 50%, mostly as it binds GaOOH's water too weakly. The other hybrids' were about as far off, and r²SCAN's by 25%.", "cell": {"atoms": "In60 Zn12 O102", "side_Å": 13.24, "film's_density_g/cm³": 6.63}, "site": "cell 5, site 156, an O that was chosen beside its cell's widest void", "cell's_gap_eV": {"r²SCAN": 0.74, "HSE06": 1.79, "DD-PBE0": 2.41, "HISS": 2.68, "HSE06, relaxed": 1.85}, "charges": [{"charge": "0", "starting_structures": "171", "it_is": "two hydroxyls", "its_anions": [{"atom": "O", "its_metals_(and_how_many_O_each_has)": "In at 2.25 Å (6 O), In at 2.33 Å (6 O), In at 2.36 Å (6 O)", "Bader_charge_e": -1.31}, {"atom": "O", "its_metals_(and_how_many_O_each_has)": "In at 2.18 Å (6 O), In at 2.28 Å (6 O), In at 2.35 Å (6 O)", "Bader_charge_e": -1.27}], "hydrogen": [{"nearest_O_Å": 0.97, "next_O_Å": 2.37, "between_those_O_Å": 2.75, "nearest_O's_metals": "In at 2.18 Å (6 O), In at 2.28 Å (6 O), In at 2.35 Å (6 O)", "other_H_Å": 4.661, "Bader_charge_e": 0.59}, {"nearest_O_Å": 1.008, "next_O_Å": 1.55, "between_those_O_Å": 2.53, "nearest_O's_metals": "In at 2.25 Å (6 O), In at 2.33 Å (6 O), In at 2.36 Å (6 O)", "other_H_Å": 4.661, "Bader_charge_e": 0.62}], "from_the_chosen_site_Å": 5.2, "film's_change": {"furthest_move": "O by 1.38 Å", "move_over_0.5_Å": "2 O", "bonds_broken": "1 Zn–O"}, "atoms_within_3.5_Å_xyz": "O -0.75 -0.27 0.02; H -0.29 -1.00 -1.27; In 1.04 -0.51 1.27; In -1.26 1.56 -0.72; O 1.97 0.84 0.02; O -0.29 -1.44 -2.18; O 0.29 1.44 2.18; O 1.79 -2.10 -0.05; In -2.12 -1.36 1.14; O -0.21 -1.91 2.20; H -0.57 1.58 2.60; In 2.83 -0.59 -1.28; O -0.29 3.26 -0.39; O -0.17 1.79 -2.96", "its_own_atoms'_wavenumbers_cm⁻¹": [3683, 2862, 1150, 1056, 791, 732, 403, 390, 358, 322, 270, 262], "formation_energy_eV": {"r²SCAN": -1.72, "HSE06": -1.37, "DD-PBE0": -1.38, "HISS": -1.54, "HSE06, relaxed": -1.34}, "to_add_for_a_free_energy_eV": {"against": "0.01 bar of H₂O", "100 °C": 0.84}, "lowest_form_of_the_other_sort": {"it_is": "a whole molecule", "its_anions": [{"atom": "O", "its_metals_(and_how_many_O_each_has)": "In at 2.31 Å (6 O)", "Bader_charge_e": -1.31}], "hydrogen": [{"nearest_O_Å": 1.01, "next_O_Å": 1.61, "between_those_O_Å": 2.58, "nearest_O's_metals": "In at 2.31 Å (6 O)", "other_H_Å": 1.608, "Bader_charge_e": 0.64}, {"nearest_O_Å": 1.006, "next_O_Å": 1.57, "between_those_O_Å": 2.57, "nearest_O's_metals": "In at 2.31 Å (6 O)", "other_H_Å": 1.608, "Bader_charge_e": 0.62}], "from_the_chosen_site_Å": 2.47, "film's_change": {"furthest_move": "In by 0.91 Å", "move_over_0.5_Å": "4 In", "bonds_broken": "5 In–O", "bonds_made": "5 In–O"}, "its_own_atoms'_wavenumbers_cm⁻¹": [2901, 2831, 1654, 1016, 938, 857, 352, 259, 232], "formation_energy_eV": {"r²SCAN": -0.45, "HSE06": -0.15, "DD-PBE0": -0.17, "HISS": -0.33, "HSE06, relaxed": -0.15}, "to_add_for_a_free_energy_eV": {"against": "0.01 bar of H₂O", "100 °C": 0.84}}}], "two_hydroxyls_over_the_whole_molecule_eV": {"r²SCAN": -1.27, "HSE06": -1.21, "DD-PBE0": -1.22, "HISS": -1.21, "HSE06, relaxed": -1.19}, "repeats": [{"method": "r²SCAN in VASP 6.6.1, with its usual PAW potentials (In_d, Ga_d, Zn, O and H), at 600 eV and at the same k-point and structures. Where a filled level lies within 0.5 eV of the conduction edge, the lower of a singlet and a triplet is taken. A charged cell's PBEsol start warns of BRMIX, as it begins from neutral atoms. The gases, the alignment, the gap and the edge are VASP's own, the last two from a run at Γ alone.", "cell's_gap_eV": 0.72, "formation_energy_by_charge_eV": {"0": -1.75}}], "note_on_the_runs": "A run of rough relaxations has up to four, with the time of all and the steps of the longest.", "run_times": ["rough r²SCAN relaxations of a search, in our DFT code, 46 runs (174 to 177 atoms): 117 to 3,716 s each on 4 vCPUs (AMD EPYC, Intel Xeon).", "relaxations with a learned potential, and not DFT (177 atoms): 8 s on one shared H100.", "r²SCAN relaxation and single point, in our DFT code, 3 runs (174 to 177 atoms): 247 to 328 s each on 8 vCPUs (AMD EPYC).", "single points in HSE06, DD-PBE0, HISS, with the search for lower states, in our DFT code, 2 runs (177 atoms): 41 to 50 s each on one H100.", "HSE06 relaxation and single point, in our DFT code, 2 runs (177 atoms): 27 to 32 s each on one H100.", "r²SCAN force constants by finite differences, in our DFT code, 3 runs (174 to 177 atoms): 284 to 1,770 s each on 8 vCPUs (AMD EPYC, Intel Xeon).", "the molecule H₂O in each method, with its modes, in our DFT code (3 atoms): 172 s on 8 vCPUs (AMD EPYC).", "rough r²SCAN relaxations of a search, in our DFT code (174 atoms): 108 s on 8 vCPUs (AMD EPYC).", "single points in HSE06, DD-PBE0, HISS, with the search for lower states, in our DFT code (174 atoms): 54 s on one H200.", "HSE06 relaxation and single point, in our DFT code (174 atoms): 20 s on one H200.", "single points in r²SCAN, HSE06, DD-PBE0, HISS, with the search for lower states, in our DFT code (174 atoms): 153 s on one H200.", "single points in HSE06, with the search for lower states, in our DFT code (174 atoms): 43 s on one H200."]}